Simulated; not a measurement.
{"material": "amorphous Al₅₄La₃₉Ta₇ oxide", "family": "amorphous high-κ oxides", "design": {"base": "Al", "second": "Ta", "second_percent": 7, "third": "La", "third_percent": 39, "fourth": null, "fourth_percent": 0, "nitrogen": 0}, "nominal_atomic_percent": {"Al": 21.01, "La": 15.18, "O": 61.09, "Ta": 2.72}, "method": "One cell of this glass, which learned potentials quenched from the melt and DFT then relaxed. One cell's values scatter about the glass's. Springs kept the hot anions from pairing. So fast a quench leaves more disorder than a real glass has, and the composition may really crystallise or unmix. VASP then calculated the cells in r²SCAN+rVV10 at one k-point, without spin. A cell counts as relaxed if no force is over 0.15 eV/Å. A learned potential proposes how the ions follow a strain or a field, and directions in which it slides are pinned. That can leave one cell's modulus a fifth too high. The moduli are Voigt's averages, an upper bound. Neighbours are counted within 1.32 times the cation's usual distance to its three nearest anions, and their means are over the cations. The mean bond length averages each kind of bond's median. The formation energy is from the elements' crystals and molecules, whose runs had their own cutoff and k-meshes, with no correction. The electrons' responses are plain r²SCAN's. The spectrum is of independent electrons on a finer mesh, with the empty bands raised by HSE06's shift. Tauc's line is fitted where α is 30,000 to 200,000 per cm, and no gap is given where it ends well below the cells' lowest transitions. The index is at 633 nm, from ε∞ in a finite field, with that spectrum's dispersion.", "check_against_measurements": {"summary": "Against measurements on dense films and bulk glasses of oxides and oxynitrides, this method's mean error, and its root-mean-square error in a change, were: density 1% low and 5% (45 cases); Young's modulus 18% low and 21% (29 cases); index 1% high and 3% (34 cases); dielectric constant κ 3% low and 37% (76 cases); Tauc gap 13% low and 23% (31 cases, and 1 with no value). Over amorphous materials of all sorts, they were 1% high and 2% for 50 bond lengths, and 1% high and 13% for 53 coordination numbers. No formation energy or thermal conductivity was compared.", "properties": {"density": {"bar": "met", "least_change_taken_as_resolved": "12%"}, "Young's modulus": {"bar": "missed, with an error in a change of 21% (23% among films), against a bar of 11% and 64% for predicting no change", "least_change_taken_as_resolved": "26%"}, "refractive index": {"bar": "missed, with an error in a change of 4.1% among films, against a bar of 3.5% and 19% for predicting no change", "least_change_taken_as_resolved": "7%"}, "dielectric constant κ": {"bar": "missed, with an error in a change of 37% (45% among films), against a bar of 15% and 90% for predicting no change", "least_change_taken_as_resolved": "57%"}, "Tauc gap": {"bar": "missed, with an error in a change of 23%, against a bar of 9% and 39% for predicting no change", "least_change_taken_as_resolved": "26%"}, "mean bond length": {"bar": "missed, with an error in a change of 2.7% among films, against a bar of 2% and 22% for predicting no change", "least_change_taken_as_resolved": "4%"}, "mean coordination number": {"bar": "missed, with an error in a change of 13% (15% among films), against a bar of 10% and 69% for predicting no change", "least_change_taken_as_resolved": "17%"}}}, "known_limit": "In the comparison with measurements, five of nine films with much La or Zr had a calculated κ of 1.6 to 1.8 times the measured one, though two of LaLuO₃ had a third too little. So a rise in κ that comes from adding either may not be real.", "atoms_in_the_cell": {"Al": 21, "La": 15, "O": 59, "Ta": 2}, "density_g_per_cm3": 4.802, "youngs_modulus_gpa": 99.961, "mean_coordination": 5.395, "mean_bond_length_angstrom": 2.166, "formation_energy_ev_per_atom": -3.442, "static_dielectric_constant": 14.246, "refractive_index": 1.849, "tauc_gap_ev": 5.407, "bulk_modulus_gpa": 77.865, "shear_modulus_gpa": 38.864, "electronic_dielectric_constant": 3.337, "hse06_gap_between_levels_at_gamma_ev": 5.032, "failures": [], "structure_from_the_learned_potential": {"cubic_cell_side_angstrom": 11.068, "positions_angstrom": {"Al": [[9.53, 1.75, 4.528], [4.789, 1.395, 1.841], [5.966, 8.068, 5.865], [9.905, 2.026, 9.192], [0.581, 3.671, 10.762], [3.034, 7.834, 9.413], [10.443, 4.872, 5.051], [7.882, 10.308, 4.804], [4.893, 2.524, 10.1], [1.315, 6.527, 0.645], [4.962, 0.417, 7.988], [5.571, 5.131, 4.612], [8.831, 8.68, 7.493], [2.876, 4.75, 9.599], [5.093, 9.982, 3.401], [7.944, 6.295, 6.13], [11.0, 9.035, 0.369], [0.46, 8.459, 8.274], [10.716, 10.357, 5.91], [7.718, 10.784, 9.201], [4.793, 3.561, 7.445]], "La": [[8.342, 0.313, 1.678], [2.094, 0.563, 10.384], [10.189, 5.405, 8.608], [6.232, 5.862, 9.478], [1.291, 0.378, 2.877], [10.192, 7.932, 3.434], [7.768, 2.783, 6.954], [2.316, 3.914, 2.857], [2.669, 9.455, 6.022], [5.215, 9.606, 10.853], [1.019, 2.485, 6.952], [2.785, 5.795, 6.354], [4.255, 1.7, 5.045], [9.753, 3.94, 1.945], [4.568, 6.628, 2.016]], "O": [[10.626, 1.004, 5.696], [10.195, 7.554, 7.544], [3.287, 0.655, 1.387], [2.509, 6.374, 10.323], [0.437, 1.351, 8.978], [7.962, 0.992, 4.937], [0.601, 9.902, 7.291], [7.244, 10.701, 10.89], [7.741, 4.845, 0.568], [7.377, 7.822, 6.97], [9.071, 6.323, 2.201], [8.356, 1.311, 8.84], [10.163, 1.5, 2.928], [5.712, 2.211, 0.541], [9.998, 3.038, 10.611], [4.3, 7.812, 6.163], [9.073, 9.653, 5.989], [4.794, 7.66, 9.523], [2.949, 9.462, 10.082], [0.401, 8.234, 9.98], [7.769, 2.664, 2.126], [9.918, 3.187, 7.845], [5.724, 4.074, 5.972], [2.065, 7.689, 7.886], [6.233, 9.534, 4.841], [5.509, 1.826, 7.084], [3.305, 3.201, 10.271], [8.945, 9.636, 8.871], [2.471, 5.912, 1.804], [6.254, 5.018, 2.998], [3.643, 10.597, 4.173], [7.98, 5.158, 7.44], [9.29, 8.697, 0.822], [0.324, 10.681, 0.777], [6.515, 6.55, 5.08], [6.242, 10.362, 8.301], [3.527, 0.149, 7.011], [0.669, 7.919, 1.543], [0.565, 9.678, 4.542], [0.086, 5.321, 0.244], [9.385, 3.443, 4.97], [4.734, 8.847, 2.164], [1.134, 2.859, 1.136], [1.231, 4.204, 9.166], [9.381, 6.291, 5.153], [3.217, 3.307, 6.645], [4.672, 2.838, 2.847], [6.59, 7.473, 0.609], [5.909, 0.246, 2.592], [8.571, 6.605, 9.871], [8.619, 9.737, 3.332], [5.841, 3.477, 8.936], [3.888, 5.488, 4.277], [2.054, 2.046, 4.372], [5.147, 4.917, 0.417], [4.005, 5.134, 8.264], [0.567, 4.87, 6.361], [4.482, 0.873, 9.615], [0.236, 4.923, 3.538]], "Ta": [[8.374, 7.051, 0.604], [6.411, 3.867, 1.501]]}}, "structure_relaxed_by_dft": {"cubic_cell_side_angstrom": 11.101, "positions_angstrom": {"Al": [[9.57, 1.789, 4.562], [4.797, 1.237, 1.775], [6.017, 8.046, 5.834], [9.927, 2.164, 9.292], [0.914, 3.349, 10.646], [3.2, 7.882, 9.281], [10.499, 4.818, 4.964], [7.95, 10.336, 4.891], [4.486, 2.757, 10.265], [1.519, 6.49, 0.759], [4.665, 0.629, 8.103], [5.673, 5.045, 4.685], [8.839, 8.729, 7.563], [2.73, 5.0, 9.577], [5.184, 10.026, 3.464], [8.023, 6.291, 6.089], [10.831, 9.039, 0.374], [0.539, 8.651, 8.276], [10.793, 10.379, 5.86], [7.553, 10.954, 9.332], [4.746, 3.59, 7.505]], "La": [[8.511, 0.17, 1.691], [1.885, 0.156, 10.527], [10.263, 5.341, 8.473], [6.257, 5.787, 9.538], [1.217, 0.513, 2.906], [10.244, 7.931, 3.374], [7.765, 2.744, 6.97], [2.358, 3.926, 2.474], [2.737, 9.525, 5.982], [5.308, 9.493, 10.984], [1.115, 2.426, 7.039], [2.754, 5.746, 6.245], [4.247, 1.793, 4.99], [9.868, 3.846, 1.767], [4.849, 6.597, 2.227]], "O": [[10.81, 0.997, 5.555], [10.269, 7.699, 7.721], [3.358, 0.382, 1.297], [2.441, 6.607, 10.308], [0.566, 1.722, 9.385], [8.04, 0.992, 5.046], [0.666, 10.081, 7.267], [7.194, 10.767, 11.037], [7.692, 4.844, 0.613], [7.45, 7.818, 6.916], [9.194, 6.225, 2.194], [8.399, 1.371, 9.015], [10.129, 1.575, 2.941], [5.523, 2.152, 0.435], [10.117, 3.395, 10.515], [4.33, 7.818, 6.068], [9.144, 9.74, 6.094], [4.92, 7.585, 9.457], [3.232, 9.52, 9.877], [0.47, 9.098, 9.931], [7.822, 2.493, 1.813], [9.979, 3.056, 7.772], [5.796, 4.123, 6.126], [2.075, 7.776, 7.872], [6.309, 9.562, 4.899], [5.461, 1.884, 7.132], [2.972, 3.619, 10.659], [8.601, 9.667, 8.926], [2.704, 6.216, 1.983], [6.402, 4.716, 3.127], [3.729, 10.687, 4.195], [8.054, 5.141, 7.407], [9.178, 8.614, 0.856], [11.079, 10.614, 1.09], [6.581, 6.539, 5.012], [5.932, 10.684, 8.667], [3.378, 0.307, 6.926], [0.543, 7.806, 1.33], [0.602, 9.599, 4.543], [0.746, 4.937, 0.538], [9.346, 3.464, 5.005], [4.891, 8.812, 2.286], [1.093, 2.37, 1.097], [1.229, 4.31, 8.985], [9.506, 6.309, 5.159], [3.206, 3.358, 6.638], [4.698, 2.738, 2.73], [6.57, 7.38, 0.559], [5.984, 0.226, 2.614], [8.776, 6.482, 9.967], [8.712, 9.724, 3.449], [5.592, 3.538, 9.093], [3.991, 5.322, 4.308], [2.151, 2.209, 4.188], [5.142, 4.848, 0.524], [3.914, 5.216, 8.271], [0.569, 4.807, 6.294], [3.806, 1.364, 9.444], [0.29, 4.794, 3.465]], "Ta": [[8.362, 6.881, 0.627], [6.382, 3.689, 1.519]]}}, "run_times": ["melt and quench on the learned potential PET-MAD-S 1.6 (with VASP's single points, to correct its pressure), 6 runs (97 to 103 atoms): 3,171 to 7,153 s each on 4 vCPUs (AMD EPYC, Intel Xeon).", "r²SCAN+rVV10 relaxation in VASP, 6 runs (97 to 103 atoms): 354 to 3,062 s each on 16 vCPUs (AMD EPYC, Intel Xeon).", "r²SCAN response to a field in VASP, 4 runs (97 to 103 atoms): 1,240 to 1,854 s each on 16 vCPUs (AMD EPYC).", "r²SCAN+rVV10 force constants in VASP, 4 runs (97 to 103 atoms): 521 to 992 s each on 16 vCPUs (AMD EPYC).", "r²SCAN+rVV10 elastic constants in VASP, 6 runs (97 to 103 atoms): 933 to 2,946 s each on 16 vCPUs (AMD EPYC).", "HSE06 levels in VASP, 4 runs (97 to 103 atoms): 162 to 465 s each on 16 vCPUs (AMD EPYC, Intel Xeon).", "r²SCAN optical spectrum in VASP, 4 runs (97 to 103 atoms): 540 to 735 s each on 16 vCPUs (AMD EPYC, Intel Xeon)."]}